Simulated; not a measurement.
{"formula": "NbSi2", "space_group": "P6_222", "property": "relaxed structure and ground state", "method": {"name": "rVV10", "program": "VASP 6.6.1", "in_general": "The crystal is relaxed with density functional theory in VASP, a plane-wave PAW code, using rVV10, a nonlocal van der Waals functional, with spin. DFT starts from a learned potential's guess (PET-MAD or PET-OMat) where that lies near the starting structure, and from the starting structure too where the guess goes far. A few collinear magnetic orders are tried wherever a moment survives, and the relaxation keeps the starting symmetry unless such an order lowers it. All this is at 0 K, for perfectly ordered crystals, without zero-point energy, spin–orbit coupling or a Hubbard U. VASP gives the energies, forces and stresses, and our own optimiser moves the atoms and the cell, with the stress corrected for the finite cutoff."}, "structure": {"cell": {"a": 4.839, "c": 6.636}, "sites": [["Nb", "3c", 0.5, 0, 0], ["Si", "6i", 0.1587, 0.3174, 0]], "relaxed_in": "rVV10", "starting_structure": "a measured one from the Crystallography Open Database", "before_relaxation": {"space_group": "P6_222", "cell": {"a": 4.797, "c": 6.592}, "sites": [["Nb", "3c", 0.5, 0, 0], ["Si", "6i", 0.1593, 0.3186, 0]]}}, "values": {"volume_Å3_per_atom": 14.95, "density_g_per_cm3": 5.52, "formation_energy_eV_per_atom": -0.418, "band_gap_eV": 0.0, "magnetic_order": "none"}, "measured": ["Measured at an unlisted temperature: a = 4.797 Å and c = 6.592 Å (Materials Research Society Symposia Proceedings 646 N4.3.1, 2001; COD 1532204). The relaxed volume is 2.4% larger. In the measured cell, the relaxed fractional coordinates put every atom within 0.01 Å of its measured place."], "notes_on_the_results": {"notes": ["Relaxed NbSi₂: space group P6_222, 9 atoms in the primitive cell, 14.95 Å³ per atom, 5.52 g/cm³", "Neighbours: Nb has 10 Si (4 at 2.63, 4 at 2.76 and 2 at 2.86 Å) and 4 Nb at 3.28 Å. Si has 5 Si (2 at 2.58, 1 at 2.66 and 2 at 2.86 Å) and 5 Nb (2 at 2.63, 2 at 2.76 and 1 at 2.86 Å).", "Formation energy: −0.418 eV per atom, from bcc Nb (space group Im-3m) and Si (space group Fd-3m).", "Magnetism: no moments. No lower state came from starting with parallel spins.", "Band gap (rVV10): none, so it is a metal. The density of states at the Fermi level, averaged over about 0.1 eV, is 0.39 per eV per atom."]}, "run_times": {"this_calculation": ["VASP, rVV10 single point, 4 runs (9 atoms): from 22 s (48 k-points, spin-polarised, light settings) to 56 s (384 k-points) on 16 vCPUs, summing to 2.6 min.", "The learned potential PET-OMat, finite-difference Hessian to precondition DFT's relaxation, 2 runs (9 atoms): 9 to 10 s each on 4 vCPUs (AMD EPYC).", "VASP, rVV10 relaxation, 2 runs (9 atoms): 89 s (180 k-points, 4 steps) and 2.2 min (384 k-points, 3 steps) on 16 vCPUs (AMD EPYC).", "VASP, rVV10 single point with band energies (9 atoms, 384 k-points, bands at 100 k-points): 92 s on 16 vCPUs (AMD EPYC).", "Together these used 2.1 vCPU-hours."]}}